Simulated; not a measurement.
{"formula": "Cs2NiBr5", "space_group": "I4mm", "property": "effective masses", "method": {"name": "r²SCAN+U+rVV10 without spin–orbit coupling or phonons, as the bare bands' conductivity masses, averaged over each edge's carriers at 300 K", "program": "The DFT code and BoltzTraP2 26.3.1", "known_error": "We have no test on magnets, whose masses depend strongly on the functional and the U."}, "notes": ["A carrier's mass is the harmonic mean over directions.", "The distance to the next band is the least at one k-point, among the states within 0.1 eV of the edge.", "A density-of-states mass is that of one band with both spins which would hold as many carriers.", "The moments are held in their order, which a real crystal may have lost at 300 K. Another order, even of nearly the same energy, can halve or double a heavy mass.", "These masses can depend strongly on the U, and with the same U two codes differed by a quarter in one of our tests. Real carriers in such a crystal may hop as small polarons, which are left out.", "Coordinates of k are in the reciprocal axes of the conventional cell.", "The remaining notes are on the crystal's structure and ground state.", "In our tests on five chlorides and bromides, the gap in r²SCAN with a U was up to 1.5 eV too narrow.", "r²SCAN+U+rVV10 can choose the wrong magnetic order, or give one to a crystal that really has none."], "caution": "Some of these results are doubtful; see the notes after them.", "structure": {"cell": {"a": 7.527, "c": 10.152}, "sites": [["Cs", "4b", 0, 0.5, 0], ["Ni", "2a", 0, 0, 0.2149], ["Br", "2a", 0, 0, 0.9721], ["Br", "8c", 0.2239, 0.2239, 0.2514]], "relaxed_in": "r²SCAN+U+rVV10 (U = 2.4 eV on Ni)", "starting_structure": "a calculated one from the Open Quantum Materials Database"}, "values": {"electron_mass_mₑ": 2.5, "electron_masses_by_direction_mₑ": {"in the ab plane": 1.7, "along c": 30}, "electron_density_of_states_mass_mₑ": 2.8, "effective_density_of_conduction_states_at_300_K_per_cm3": 1.1e+20, "conduction_bottom_at": "zone-boundary point k = (0.5, 0.5, 0.5)", "distance_to_the_next_conduction_band_of_its_spin_eV": 4.7, "distance_to_the_conduction_bottom_of_the_other_spin_eV": 1.53, "hole_mass_mₑ": 1.8, "hole_masses_by_direction_mₑ": {"in the ab plane": 1.6, "along c": 2.7}, "hole_density_of_states_mass_mₑ": 3.7, "effective_density_of_valence_states_at_300_K_per_cm3": 1.8e+20, "valence_top_at": "Γ", "distance_to_the_next_valence_band_of_its_spin_eV": 0.0, "distance_to_the_valence_top_of_the_other_spin_eV": 0.03}, "ground_state": {"method": "r²SCAN+U+rVV10", "program": "dft", "energy_above_hull_meV_per_atom": 100, "magnetic_order": "ferromagnetic"}, "notes_on_the_results": {"notes": ["Two bands of one spin meet at the valence top, to within 5 meV.", "The gap of these bands, 0.29 eV, is well under HSE06's, 0.85, but HSE06 can overstate the gaps of such compounds, so either may be the nearer.", "The real crystal may be a metal, without these band edges."]}, "run_times": {"this_property": ["r²SCAN+U+rVV10 single point with band energies, 6 runs (8 atoms, 256 k-points, spin-polarised): from 15 s (bands at 27 k-points) to 42 s (bands at 320 k-points) on 16 vCPUs (AMD EPYC), summing to 3.4 min.", "BoltzTraP2, band interpolation and Boltzmann transport (8 atoms, 8 bands, 588 irreducible k-points): 20 s on 4 vCPUs (AMD EPYC).", "Together these used 55 vCPU-minutes."]}}